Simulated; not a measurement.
{"molecule": "HCHO", "what": "The cross section and rate for the ionisation of formaldehyde by electrons, with its polarisability, in the gas", "formula": "CH2O", "about": "Each species is calculated as one molecule in vacuum, in its lowest form found. Molecules are chosen to fill series, and some have never been made.", "series": ["The ions of aldehydes and ketones, in the gas", "The ions of M(O)H2, in the gas", "The ions of C(O)X2, in the gas", "The ions of C(O)Hₙ, in the gas"], "method": {"structure": "The lowest form found of the neutral, a singlet, from starts that the learned potential OrbMol-v2 proposed. It was relaxed in ωB97X-D3(BJ), in PySCF.", "cross_section": "The binary-encounter-Bethe (BEB) model of Kim and Rudd (Phys. Rev. A 50, 3954), a formula with no fitted constant, on the binding and kinetic energies of Hartree–Fock orbitals from PySCF 2.15.1. Those are in def2-TZVP. The level with the largest share (99%) of the orbital that ωB97X-D3(BJ)'s ion lacks is moved to ωB97M-V's vertical ionisation energy, as is any that lies above that, and the others keep Hartree–Fock's energies, which are often too deep. The rates depend strongly on those levels, so they're rougher than the peak. It's the total over all the ions that a collision gives, but leaves out excitation followed by autoionisation. Orbitals of like energies are listed together.", "on_G₀W₀'s_levels": "The same sum, on ωB97X-D3(BJ)'s orbitals in that basis, with their binding energies from PySCF's G₀W₀ (density-fitted, by analytic continuation), and with no level moved. Each estimates a band of the photoelectron spectrum, without spin–orbit coupling, though beyond about 20 eV a real band often breaks up into satellites. Levels that DFT puts deeper than 40 eV only keep DFT's energies, and are marked so. A level's make-up is Löwdin's, in the free atoms' orbitals.", "dipole_and_polarisability": "ωB97M-V without its VV10 term, in PySCF, with all electrons in x2c-TZVPPall and diffuse functions. The polarisability is the electronic part alone, from the dipole in small static fields."}, "checks_against_measurements": ["On 13 measured peak cross sections of main-group molecules (etchants, CO2 and halides of Si, Ga, Ge and Sn), BEB on Hartree–Fock's levels is off by a mean of 1.54 Å² (20.6%), and it misses the limits that were set beforehand (20% in values, 50% in their differences, and 85% of those with the right sign). Its mean signed error is -9.8%, and its largest is 3.71 Å². Its differences between related molecules are 38% off, and 10 of the 11 that are clearly not zero have the right sign. On those 13, BEB on G₀W₀'s levels is off by 22.7%, and misses the limits too. On 7 more (alcohols, oxides of nitrogen and C2H2), which are too few to judge, the two are off by 12.5% and 20.6%, or 16.1% and 19.5% with a rough value for SiMe4.", "The rates, and the cross sections away from the peak, aren't checked.", "On 240 measured photoelectron bands up to 20 eV, of 50 small closed-shell molecules with no metal (matched in order), G₀W₀ is off by a mean of 0.24 eV (1.6%) and at most 1.0 eV, which passes the limit of 3% that was set beforehand. On 58 measured first bands of closed shells, many with heavy atoms, G₀W₀ is off by a mean of 0.15 eV (1.3%) and at most 0.5 eV, which passes the limit of 3% that was set beforehand. Radicals' aren't checked.", "On 16 measured polarisabilities (of hydrides, halides, three metallocenes and OsO4), ωB97M-V is off by a mean of 0.31 Å³ (3.6%), which passes the limit of 6% that was set beforehand, as do its trends. It had no case like this one, so this counts as unchecked."], "vertical_ionisation_energy_eV": {"ωB97M-V": 10.84, "PBE0-D3(BJ)": 10.76, "r²SCAN-D4": 10.67, "B2GP-PLYP-D3(BJ)": 10.93, "CCSD(T)": 10.94}, "Hartree–Fock_orbitals_[binding_eV,kinetic_eV,electrons]": [[12.0, 54.3, 2, "moved to the ionisation energy"], [14.7, 47.5, 2], [17.8, 60.8, 2], [18.9, 36.7, 2], [23.6, 44.3, 2], [38.4, 73.8, 2], [308.6, 436.0, 2], [559.9, 794.5, 2]], "BEB_cross_section_Å²": {"12 eV": 0.0901, "15 eV": 0.341, "20 eV": 0.949, "30 eV": 2.16, "50 eV": 3.36, "70 eV": 3.75, "100 eV": 3.81, "200 eV": 3.22, "500 eV": 1.98, "1000 eV": 1.22}, "its_peak": {"eV": 90, "Å²": 3.83}, "BEB_rate_coefficient_for_Maxwellian_electrons_m³_per_s": {"kT = 2 eV": {"value": 5.3e-17, "with_the_methods'_highest_and_lowest_ionisation_energies": [5.1e-17, 5.9e-17]}, "kT = 3 eV": {"value": 4.9e-16, "with_the_methods'_highest_and_lowest_ionisation_energies": [4.7e-16, 5.2e-16]}, "kT = 5 eV": {"value": 3.6e-15, "with_the_methods'_highest_and_lowest_ionisation_energies": [3.5e-15, 3.7e-15]}, "kT = 10 eV": {"value": 2.1e-14, "with_the_methods'_highest_and_lowest_ionisation_energies": [2.1e-14, 2.2e-14]}}, "on_G₀W₀'s_levels": {"G₀W₀_levels_[binding_eV,kinetic_eV,electrons,make-up]": [[11.0, 56.9, 2, "71% O 2p, 23% H 1s"], [14.7, 49.8, 2, "63% O 2p, 35% C 2p"], [16.3, 63.7, 2, "65% O 2p"], [17.6, 34.7, 2, "51% C 2p, 22% O 2p"], [21.6, 44.0, 2, "32% C 2s, 31% H 1s"], [33.0, 74.6, 2, "57% O 2s"], [282.3, 435.5, 2, "99% C 1s", "DFT's"], [523.4, 793.8, 2, "100% O 1s", "DFT's"]], "BEB_cross_section_Å²": {"12 eV": 0.0701, "15 eV": 0.306, "20 eV": 0.998, "30 eV": 2.31, "50 eV": 3.57, "70 eV": 3.98, "100 eV": 4.03, "200 eV": 3.4, "500 eV": 2.09, "1000 eV": 1.29}, "its_peak": {"eV": 88, "Å²": 4.05}, "BEB_rate_coefficient_for_Maxwellian_electrons_m³_per_s": {"kT = 2 eV": 4.8e-17, "kT = 3 eV": 4.7e-16, "kT = 5 eV": 3.7e-15, "kT = 10 eV": 2.3e-14}, "agreement": "Its first level, at 11.02 eV, is 2% above ωB97M-V's vertical ionisation energy. Its peak is 6% above that on Hartree–Fock's levels, and its rate at kT = 3 eV is 4% below theirs."}, "in_ωB97M-V": {"dipole_moment_D": 2.4, "mean_polarisability_Å³": 2.64}, "atoms_in_ωB97X-D3(BJ)_Å": "C 0.000 0.000 0.000; O 1.169 -0.200 -0.177; H -0.723 -0.829 0.126; H -0.418 1.025 0.047", "run_times": ["ωB97X-D3(BJ) relaxations of a neutral species, with its vibrations, and its single points in four functionals and with spin–orbit coupling, and its ions at that structure, its Hartree–Fock orbitals and its dipole in small fields, in PySCF (4 atoms): 32 s on 4 vCPUs (AMD EPYC).", "ωB97X-D3(BJ) single points of a neutral and its cation, with the neutral's Hartree–Fock orbitals and G0W0 levels, in PySCF (4 atoms): 10 s on 4 vCPUs (AMD EPYC)."]}